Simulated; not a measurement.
{"material": "amorphous SiO₂/largely crystalline HfO₂ with an oxide layer of 50% Ca and 50% La, at 3.6×10¹⁴ cations/cm²", "family": "thinner and thicker dipole layers between amorphous silica and largely crystalline hafnia", "design": {"dopant": "Ca", "codopant": "La", "share": 50, "cations": 4}, "added_cations_1e14_per_cm2": {"Ca": 1.81, "La": 1.81}, "method": "Learned potentials made this structure. NEP89 quenched the two films, and PET-MAD relaxed them, and then, with every mass set to 25 u, melted the middle of the stack at 5000 K, held it at 3200 K for 4.5 ps, cooled it to 1400 K in 9 ps and then to 100 K, and relaxed it. r²SCAN at 500 eV (PAW, Γ point, dipole correction) then relaxed it for up to 12 steps, towards 0.12 eV/Å. Atoms tagged 0 stayed where the potentials put them, and those tagged 2 moved as one body. The undoped stacks' and crystalline oxides' values were calculated beforehand in the DFT code, with the same PAW files. A threshold shift is the vacuum step of a blank, which is the same stack with a layer of HfO₂, less this stack's. The blank's layer has as many cations as this one. What HSE06 adds to the blank is taken from a blank with eight. No cell was tested for whether bonds still join the silica to the hafnia.", "check_against_measurements": "At this dose the method failed its check. With La, Al and Y, mean shifts from the blank were 0.165 V off, where predicting no shift gives 0.166, though the three came out in the measured order. From the stack with no layer, which wasn't the check's zero, they were 0.05 V off. The measured values were interpolated or scaled from other doses, and the other elements and quantities are unchecked at this one. No measured shift was compared for Ca. Measured with La alone, in other stacks: −55 mV for each 10¹⁴/cm² (Suarez-Segovia et al., IEEE Electron Device Letters), and −0.35 V from a cap of unknown dose (Sato et al., VLSI Symposium 2008).", "limits": "There is no silicon channel, gate metal or fixed charge, and the layer was put at the interface by hand. The potentials have no explicit long-range electrostatics. PET-MAD's energies favour large dipoles more than r²SCAN's do, so it probably exaggerates differences between layers. The slab's free faces can set its gap. The melt's height is fixed by an assumed volume for each oxide, which the added thickness mostly repeats.", "note": "This is one small glass. Its step scatters from glass to glass by 0.6 to 1.2 V, depending on the layer, so only the mean of many is a prediction. A state's shares are as the DFT code divides it among the atoms, and another division would give other shares.", "zero_of_the_shifts": "The blank only adds HfO₂ to HfO₂, which should shift nothing, yet its vacuum step lies 0.21 ± 0.05 V from that of the stack with no layer, for an unknown cause. So the zero of these shifts is unsure by about that much, and those from the blank were mostly more negative than the measured ones.", "threshold_shift_of_all_cells_V": {"mean": -0.35, "standard_error": 0.078, "cells": 127, "mean_from_the_stack_with_no_layer": -0.136}, "r2SCAN": {"vacuum_step_hafnia_less_silica_eV": -1.199, "slab_gap_eV": 3.96, "highest_filled_state_shares": {"Si": 0.0, "O": 0.95, "Hf": 0.04, "Ca": 0.01, "La": 0.01}, "lowest_empty_state_shares": {"Si": 0.0, "O": 0.36, "Hf": 0.63, "Ca": 0.0, "La": 0.0}, "threshold_shift_V": 0.188, "largest_force_left_eV_per_angstrom": 0.065, "dopants": {"Ca": {"effective_coordination_number": 5.03, "oxygen_bond_angstrom": 2.353, "share_of_its_oxygens_on_Si": 0.55, "share_of_its_oxygens_on_Hf": 0.55}, "La": {"effective_coordination_number": 5.24, "oxygen_bond_angstrom": 2.412, "share_of_its_oxygens_on_Si": 0.42, "share_of_its_oxygens_on_Hf": 0.67}}, "Si_O_Si_bridges": 45, "oxygens_on_one_Si": 7, "O_O_bonds": 0}, "structure_from_the_learned_potentials": {"cell_angstrom": [10.5, 10.5, 28.0], "elements": "Si O Si Si Si O O O O Si O O Si O O O O O Si O O Si O O Si Si O Si O Si O O O O Si O O Si O Si O O O Si Si O Si Si Si O Si O O O Si O O O O O O O O Si O O O O O Si O O Hf O Hf O O O O O O Hf O O O Hf Hf O Hf O O Hf Hf Hf O O Hf O Hf O O Hf Hf Hf O Hf O O O Hf O O Hf Hf Hf O O O O O O Hf O O Hf O O O O O O O O O O Hf O O Hf Hf O O O O Ca O Ca La O O O La O", "tags": "000010011100010000011100110110011101101110000110110000111001101111001000221212122212212122222111211121122122221122122121122111222221111112111111111111111", "positions_angstrom": [[8.664, 9.329, 6.336], [10.185, 8.838, 6.275], [7.684, 6.596, 6.189], [7.259, 2.282, 8.615], [7.852, 7.901, 11.81], [2.057, 10.131, 6.257], [5.978, 1.662, 7.821], [2.779, 5.568, 11.366], [4.396, 7.581, 12.079], [2.781, 2.37, 9.219], [9.453, 3.037, 5.342], [3.985, 9.291, 7.732], [4.941, 5.082, 6.362], [9.93, 10.257, 9.604], [10.035, 4.465, 7.591], [1.264, 8.725, 8.321], [8.048, 9.364, 7.856], [1.68, 3.224, 8.388], [7.469, 8.053, 8.656], [4.718, 10.343, 12.912], [3.571, 7.34, 9.6], [0.335, 8.094, 11.924], [6.226, 5.941, 5.846], [8.746, 0.332, 5.726], [5.252, 4.394, 9.307], [4.005, 6.496, 10.924], [8.416, 2.32, 7.5], [9.198, 0.9, 10.509], [4.145, 3.216, 9.483], [5.539, 1.998, 6.276], [4.389, 0.881, 6.005], [8.824, 4.31, 13.946], [10.419, 7.618, 10.307], [7.751, 1.369, 9.859], [3.386, 0.126, 7.047], [2.242, 1.993, 10.709], [0.545, 4.996, 10.031], [2.026, 5.938, 6.21], [7.785, 6.455, 12.526], [5.039, 9.095, 11.952], [6.729, 3.692, 9.246], [6.88, 1.986, 5.353], [7.811, 8.13, 5.588], [4.512, 8.522, 9.034], [0.859, 4.606, 8.505], [8.742, 0.555, 12.0], [0.944, 2.292, 11.645], [1.22, 8.806, 6.699], [1.21, 5.256, 11.47], [5.2, 5.457, 10.536], [9.922, 4.499, 5.962], [8.8, 5.603, 5.567], [1.813, 5.718, 7.811], [5.887, 7.891, 8.515], [8.245, 5.863, 14.008], [1.047, 3.842, 12.256], [6.658, 8.908, 12.279], [4.932, 5.23, 7.966], [3.539, 5.602, 5.744], [1.304, 9.285, 11.127], [0.724, 1.504, 13.021], [0.9, 5.006, 5.446], [4.846, 9.479, 10.348], [0.504, 9.013, 9.71], [7.797, 7.914, 10.205], [6.9, 5.56, 14.884], [4.967, 3.49, 6.052], [1.839, 7.519, 5.957], [0.605, 6.44, 12.423], [8.409, 1.913, 5.929], [7.998, 6.759, 7.804], [3.024, 1.074, 8.29], [6.252, 5.176, 21.132], [7.363, 3.426, 20.841], [5.228, 10.401, 18.458], [10.085, 10.424, 20.644], [5.702, 2.715, 13.773], [7.694, 1.677, 22.655], [9.391, 10.486, 16.406], [4.885, 1.674, 22.607], [10.084, 3.419, 20.64], [3.587, 10.423, 22.23], [9.246, 8.558, 12.307], [2.115, 10.423, 20.838], [7.365, 10.428, 20.842], [2.09, 8.481, 17.393], [1.0, 1.673, 21.121], [5.666, 5.192, 18.805], [1.002, 8.673, 21.123], [2.443, 8.674, 22.653], [2.442, 1.676, 22.647], [8.839, 3.424, 22.228], [1.002, 5.172, 21.122], [9.552, 3.401, 18.428], [1.354, 10.383, 17.309], [2.296, 1.964, 15.439], [6.252, 8.678, 21.13], [3.162, 6.541, 17.754], [9.738, 6.907, 18.597], [8.704, 5.222, 18.512], [4.836, 10.426, 20.648], [4.882, 7.041, 18.642], [1.77, 5.129, 17.248], [8.839, 10.426, 22.23], [7.696, 5.175, 22.658], [1.983, 1.856, 17.399], [10.137, 1.674, 22.6], [4.886, 5.175, 22.606], [2.114, 6.923, 20.84], [6.249, 1.677, 21.131], [0.512, 3.428, 16.987], [8.769, 1.428, 18.527], [3.588, 6.923, 22.232], [3.585, 3.423, 22.231], [10.055, 10.29, 18.441], [10.082, 6.922, 20.64], [4.886, 8.673, 22.603], [0.526, 6.938, 16.946], [2.442, 5.173, 22.652], [0.825, 8.606, 13.442], [8.289, 3.145, 16.702], [8.842, 6.924, 22.231], [7.696, 8.68, 22.657], [0.734, 1.741, 19.02], [4.994, 3.28, 18.299], [5.64, 3.029, 16.449], [4.834, 6.924, 20.647], [10.137, 5.172, 22.597], [4.834, 3.424, 20.648], [2.114, 3.425, 20.835], [10.138, 8.669, 22.599], [6.139, 8.579, 19.024], [0.838, 8.552, 19.048], [6.103, 1.715, 19.021], [2.22, 8.26, 15.493], [0.83, 7.037, 14.765], [0.76, 5.225, 18.992], [7.364, 6.927, 20.847], [7.829, 1.146, 16.683], [7.071, 3.562, 14.997], [7.857, 1.466, 14.664], [8.871, 8.661, 18.415], [3.855, 1.288, 17.837], [3.886, 8.918, 18.088], [6.666, 1.182, 12.456], [6.097, 0.093, 16.681], [0.497, 3.367, 14.554], [9.843, 10.408, 13.973], [3.07, 3.703, 17.857], [10.19, 2.184, 10.605], [1.624, 5.246, 15.183], [4.415, 1.259, 14.999], [9.32, 6.866, 14.694]]}, "structure_after_r2SCAN": {"cell_angstrom": [10.5, 10.5, 28.0], "elements": "Si O Si Si Si O O O O Si O O Si O O O O O Si O O Si O O Si Si O Si O Si O O O O Si O O Si O Si O O O Si Si O Si Si Si O Si O O O Si O O O O O O O O Si O O O O O Si O O Hf O Hf O O O O O O Hf O O O Hf Hf O Hf O O Hf Hf Hf O O Hf O Hf O O Hf Hf Hf O Hf O O O Hf O O Hf Hf Hf O O O O O O Hf O O Hf O O O O O O O O O O Hf O O Hf Hf O O O O Ca O Ca La O O O La O", "tags": "000010011100010000011100110110011101101110000110110000111001101111001000221212122212212122222111211121122122221122122121122111222221111112111111111111111", "positions_angstrom": [[8.664, 9.329, 6.336], [10.185, 8.838, 6.275], [7.684, 6.596, 6.189], [7.259, 2.282, 8.615], [7.853, 7.803, 11.795], [2.057, 10.131, 6.257], [5.978, 1.662, 7.821], [2.791, 5.488, 11.299], [4.364, 7.525, 12.067], [2.786, 2.37, 9.21], [9.453, 3.037, 5.342], [3.985, 9.291, 7.732], [4.941, 5.082, 6.362], [9.943, 10.219, 9.571], [10.035, 4.465, 7.591], [1.264, 8.725, 8.321], [8.048, 9.364, 7.856], [1.68, 3.224, 8.388], [7.469, 8.053, 8.656], [4.729, 10.261, 12.882], [3.571, 7.327, 9.583], [0.343, 8.029, 11.924], [6.226, 5.941, 5.846], [8.746, 0.332, 5.726], [5.26, 4.387, 9.298], [3.998, 6.457, 10.894], [8.416, 2.32, 7.5], [9.197, 0.85, 10.471], [4.148, 3.215, 9.466], [5.539, 1.998, 6.276], [4.389, 0.881, 6.005], [8.779, 4.143, 13.803], [10.431, 7.574, 10.3], [7.748, 1.343, 9.835], [3.386, 0.126, 7.047], [2.257, 1.959, 10.691], [0.517, 4.974, 10.023], [2.026, 5.938, 6.21], [7.769, 6.34, 12.468], [5.05, 9.012, 11.937], [6.738, 3.693, 9.232], [6.88, 1.986, 5.353], [7.811, 8.13, 5.588], [4.512, 8.522, 9.034], [0.859, 4.606, 8.505], [8.737, 0.446, 11.938], [0.933, 2.228, 11.596], [1.22, 8.806, 6.699], [1.227, 5.179, 11.443], [5.221, 5.447, 10.526], [9.922, 4.499, 5.962], [8.8, 5.603, 5.567], [1.813, 5.718, 7.811], [5.887, 7.891, 8.515], [8.228, 5.702, 13.932], [1.044, 3.768, 12.217], [6.654, 8.797, 12.275], [4.932, 5.23, 7.966], [3.539, 5.602, 5.744], [1.298, 9.24, 11.143], [0.69, 1.404, 12.937], [0.9, 5.006, 5.446], [4.861, 9.451, 10.352], [0.509, 8.978, 9.718], [7.815, 7.892, 10.194], [6.899, 5.399, 14.83], [4.967, 3.49, 6.052], [1.839, 7.519, 5.957], [0.648, 6.369, 12.394], [8.409, 1.913, 5.929], [7.998, 6.759, 7.804], [3.024, 1.074, 8.29], [6.245, 4.829, 20.961], [7.357, 3.079, 20.671], [5.23, 10.051, 18.288], [10.078, 10.077, 20.473], [5.688, 2.622, 13.671], [7.688, 1.33, 22.485], [9.292, 10.285, 16.29], [4.879, 1.327, 22.437], [10.077, 3.072, 20.469], [3.581, 10.076, 22.06], [9.243, 8.444, 12.314], [2.109, 10.076, 20.668], [7.359, 10.081, 20.671], [2.106, 8.168, 17.253], [0.994, 1.326, 20.95], [5.668, 4.839, 18.668], [0.995, 8.326, 20.953], [2.437, 8.327, 22.482], [2.436, 1.329, 22.476], [8.833, 3.076, 22.058], [0.995, 4.825, 20.951], [9.587, 3.154, 18.284], [1.315, 10.048, 17.086], [2.288, 1.662, 15.289], [6.246, 8.331, 20.959], [3.151, 6.213, 17.673], [9.738, 6.624, 18.429], [8.694, 4.951, 18.374], [4.829, 10.079, 20.477], [4.907, 6.694, 18.466], [1.789, 4.822, 17.088], [8.832, 10.079, 22.06], [7.69, 4.828, 22.487], [1.984, 1.53, 17.23], [10.131, 1.327, 22.429], [4.88, 4.828, 22.436], [2.108, 6.576, 20.669], [6.243, 1.33, 20.96], [0.545, 3.115, 16.833], [8.781, 1.185, 18.405], [3.582, 6.576, 22.061], [3.579, 3.076, 22.06], [10.035, 10.006, 18.264], [10.076, 6.575, 20.469], [4.879, 8.326, 22.432], [0.552, 6.649, 16.8], [2.436, 4.826, 22.482], [0.809, 8.5, 13.466], [8.371, 2.942, 16.555], [8.835, 6.577, 22.061], [7.689, 8.333, 22.486], [0.762, 1.382, 18.86], [4.972, 2.934, 18.198], [5.765, 2.687, 16.394], [4.828, 6.577, 20.476], [10.131, 4.825, 22.426], [4.828, 3.077, 20.477], [2.108, 3.078, 20.664], [10.131, 8.322, 22.429], [6.147, 8.238, 18.857], [0.826, 8.239, 18.888], [6.122, 1.36, 18.849], [2.368, 7.858, 15.378], [0.86, 6.796, 14.654], [0.735, 4.861, 18.816], [7.357, 6.58, 20.676], [7.751, 0.982, 16.614], [7.076, 3.39, 14.896], [7.797, 1.304, 14.569], [8.866, 8.366, 18.249], [3.85, 0.968, 17.702], [3.884, 8.582, 17.977], [6.675, 1.108, 12.367], [6.085, -0.206, 16.526], [0.416, 3.166, 14.474], [9.817, 10.284, 13.939], [3.093, 3.384, 17.651], [10.18, 2.143, 10.557], [1.618, 4.977, 15.04], [4.441, 1.07, 14.883], [9.334, 6.653, 14.625]]}, "run_times": ["melt and quench of 2 cells with the learned potential PET-MAD, 64 runs (153 atoms): 2,078 to 5,791 s each on 4 vCPUs (AMD EPYC, Intel Xeon).", "r²SCAN relaxation, 127 runs (153 atoms): 92 to 796 s each on 16 vCPUs (AMD EPYC, Intel Xeon).", "HSE06 single point, 4 runs (153 atoms): 467 to 1,190 s each on 16 vCPUs (AMD EPYC, Intel Xeon)."]}